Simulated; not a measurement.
{"formula": "BaRhIrO6", "space_group": "P312", "property": "surface energy and work function", "of": {"face": "(0 0 0 1)", "termination": "half a plane of Ba, with 3 O at 1.71 Å beneath it as cut"}, "method": {"name": "r²SCAN on a slab", "program": "dft", "known_error": "In our r²SCAN tests, work functions were 0.2 eV too low on average and up to 0.7 (37 faces of 16 crystals), and five elements' mean surface energies within 21% of measurement; compounds' are untested."}, "notes": ["The surface stress is rough: in our test on one face of a metal, it went from 0.8 to 1.9 N/m with the mesh and the thickness.", "The cut leaves half of one plane on each side, and a face that ends in a whole plane can have very different values.", "The cut breaks 12.5 Ba–O (2.69 Å) bonds per nm², for the two new faces together.", "The slab is bare and stoichiometric. A learned potential (PET-OMat) chose its cut and starting positions, from which r²SCAN relaxed it. A reconstruction may have been missed, and no other thickness was tried.", "The values leave out spin–orbit coupling."], "values": {"surface_energy_J_per_m2": 0.73, "work_function_eV": 2.97, "tensile_surface_stress_averaged_over_directions_N_per_m": -0.4, "outer_atoms_move_out_from_slab_middle_A": {"Ba": -0.48}}, "structure": {"cell": {"a": 5.274, "c": 5.566}, "sites": [["Ba", "1a", 0, 0, 0], ["Rh", "1d", "1/3", "2/3", 0.5], ["Ir", "1f", "2/3", "1/3", 0.5], ["O", "6l", 0.3977, 0.0048, 0.6935]], "relaxed_in": "r²SCAN", "starting_structure": "a calculated one from the Alexandria database", "slab": {"atoms": 54, "thickness_A": 16.7, "surface_cell": {"a": 5.27, "b": 9.14, "gamma": 90.0}}}, "ground_state": {"method": "r²SCAN", "program": "dft", "energy_above_hull_meV_per_atom": 36, "magnetic_order": "none"}, "notes_on_the_results": {"notes": ["The remaining notes are on the crystal's structure and ground state.", "Spin–orbit coupling takes the ground state's density of states at the Fermi level from 0.31 to 0.42 per eV per atom."]}, "run_times": {"this_property": ["The learned potential PET-OMat, first guess at the structure, which DFT may not use (9 atoms): 9 s on 4 vCPUs (AMD EPYC).", "The learned potential PET-OMat, screening and relaxations of candidate slabs, 3 runs (at most 112 atoms): from 93 s (1 face) to 8.1 min (13 faces) on 16 vCPUs (AMD EPYC), summing to 12 min.", "r²SCAN relaxation in a fixed cell, 4 runs (cell with vacuum): from 53 s (27 atoms, 49 k-points, 6 steps) to 2.3 min (54 atoms, 28 k-points, 8 steps) on 16 vCPUs (AMD EPYC), summing to 6.0 min.", "r²SCAN single point, 8 runs: from 37 s (9 atoms, 1,672 k-points) to 1.9 min (54 atoms, 55 k-points, cell with vacuum) on 16 vCPUs (AMD EPYC), summing to 9.5 min.", "Together these used 7.2 vCPU-hours.", "These runs were for 4 cuts of its faces together."]}}